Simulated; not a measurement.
{"formula": "Mg2Pd8Pt3", "space_group": "P-1", "property": "electric field gradients and quadrupole couplings", "method": {"name": "r²SCAN", "program": "our DFT code", "known_error": "These runs use's own PAW data, which differ from the ground state's."}, "notes": ["The gradients are for atoms at rest. Vzz is the tensor's principal value of largest size. A coupling is the size of eQVzz/h, for the isotope's tabulated quadrupole moment Q (Stone, IAEA, INDC(NDS)-0833, 2021). A site's number counts its element's sites in the structure's order.", "Spin–orbit coupling is left out, which can move the gradients at and beside Pt. In our tests it moved some heavy elements' by next to nothing, and Bi's in Bi₂Se₃ by over half."], "caution": "Some of these results are doubtful; see the notes after them.", "structure": {"cell": {"a": 4.775, "b": 6.239, "c": 7.315, "alpha": 94.76, "beta": 108.27, "gamma": 105.1}, "sites": [["Mg", "2i", 0.1541, 0.3085, 0.7693], ["Pd", "2i", 0.082, 0.1581, 0.3881], ["Pd", "2i", 0.2299, 0.4596, 0.1526], ["Pd", "2i", 0.3085, 0.6172, 0.5402], ["Pd", "2i", 0.4631, 0.9222, 0.3076], ["Pt", "1a", 0, 0, 0], ["Pt", "2i", 0.3845, 0.7723, 0.9235]], "relaxed_in": "r²SCAN", "starting_structure": "a calculated one from the Alexandria database"}, "values": {"sites": {"Mg": {"Vzz_1e21_V_per_m2": 0.12, "asymmetry": 0.82, "isotope": "25Mg", "quadrupole_coupling_size_MHz": 0.575, "highest_NQR_line_MHz": 0.157}, "Pd1": {"Vzz_1e21_V_per_m2": -0.65, "asymmetry": 0.85, "isotope": "105Pd", "quadrupole_coupling_size_MHz": 10.4, "highest_NQR_line_MHz": 2.81}, "Pd2": {"Vzz_1e21_V_per_m2": 1.59, "asymmetry": 0.34, "isotope": "105Pd", "quadrupole_coupling_size_MHz": 25.4, "highest_NQR_line_MHz": 7.46}, "Pd3": {"Vzz_1e21_V_per_m2": 1.22, "asymmetry": 0.53, "isotope": "105Pd", "quadrupole_coupling_size_MHz": 19.4, "highest_NQR_line_MHz": 5.55}, "Pd4": {"Vzz_1e21_V_per_m2": 0.94, "asymmetry": 0.78, "isotope": "105Pd", "quadrupole_coupling_size_MHz": 14.9, "highest_NQR_line_MHz": 4.1}, "Pt1": {"Vzz_1e21_V_per_m2": -3.47, "asymmetry": 0.47, "Vzz_axis": "at 85° to its shortest bond (to Pt)"}, "Pt2": {"Vzz_1e21_V_per_m2": 3.62, "asymmetry": 0.18, "Vzz_axis": "at 40° to its shortest bond (to Pt)"}}}, "ground_state": {"method": "r²SCAN", "program": "our DFT code", "energy_above_hull_meV_per_atom": 32, "magnetic_order": "none"}, "notes_on_the_results": {"notes": ["By Löwdin's projections in our DFT code, Pt1's d orbitals hold 9.07 electrons, and dxy + dx²−y² − (dxz + dyz)/2 − dz² is −0.11, with z along the axis of Vzz; Pt2's d orbitals hold 9.08 electrons, and dxy + dx²−y² − (dxz + dyz)/2 − dz² is +0.03, with z along the axis of Vzz. These counts move charge from anions to cations, so they compare only between sites with like neighbours, and to about 0.03 electron. A positive imbalance makes Vzz more positive, but uneven p orbitals, which aren't counted, often outweigh it.", "The gradient at Pd1, Pd2, Pd3, Pd4, Pt1 and Pt2 is what is left of large parts that cancel. In our repeats of gradients over 0.3 × 10²¹ V/m² that passed our other checks, our DFT code's and VASP's sizes differed by over a quarter at 3 of 36 sites of Pd.", "At Mg, Pd1, Pd2, Pd3 and Pd4, a coarser mesh of k-points may change the gradient by up to a quarter, or by 0.04 × 10²¹ V/m² where it is small.", "We haven't compared a gradient at Pt1 and Pt2 with measurement, so the known error doesn't cover it.", "Where the asymmetry is near 1, Vzz's sign and axis say little."]}, "run_times": {"this_property": ["Our DFT code, r²SCAN single point with electric field gradients (13 atoms, 1,040 k-points): 1.9 min on 16 vCPUs (Intel Xeon).", "Our DFT code, r²SCAN single point with electric field gradients on a coarser k-mesh as a check (13 atoms, 528 k-points): 36 s on 16 vCPUs (Intel Xeon).", "Our DFT code, r²SCAN single point (13 atoms, 528 k-points): 49 s on 16 vCPUs (AMD EPYC).", "Together these used 53 vCPU-minutes."]}}